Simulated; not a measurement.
{"formula": "Zn2GeS4", "space_group": "I-42m", "property": "effective masses", "method": {"name": "r²SCAN without spin–orbit coupling or phonons, as the bare bands' conductivity masses, averaged over each edge's carriers at 300 K", "program": "The DFT code and BoltzTraP2 26.3.1", "known_error": "In our tests against HSE06 with spin–orbit coupling, r²SCAN's mean masses were 8% off for the electrons of 12 semiconductors and 13% off for the holes of nine, which were mostly too light."}, "notes": ["A carrier's mass is the harmonic mean over directions.", "The distance to the next band is the least at one k-point, among the states within 0.1 eV of the edge.", "The remaining notes are on the crystal's structure and ground state.", "The gap in r²SCAN is typically 20 to 30% too narrow, by our tests."], "values": {"electron_mass_mₑ": 0.43, "electron_masses_by_direction_mₑ": {"in the ab plane": 0.39, "along c": 0.53}, "electron_density_of_states_mass_mₑ": 0.42, "effective_density_of_conduction_states_at_300_K_per_cm3": 6.7e+18, "conduction_bottom_at": "Γ", "distance_to_the_next_conduction_band_eV": 0.71, "hole_mass_mₑ": 1.2, "hole_masses_by_direction_mₑ": {"in the ab plane": 1.2, "along c": 1.0}, "hole_density_of_states_mass_mₑ": 2.7, "effective_density_of_valence_states_at_300_K_per_cm3": 1.1e+20, "valence_top_at": "Γ", "distance_to_the_next_valence_band_eV": 0.03}, "structure": {"cell": {"a": 5.458, "c": 9.984}, "sites": [["Zn", "4d", 0, 0.5, 0.25], ["Ge", "2a", 0, 0, 0], ["S", "8i", 0.2444, 0.2444, 0.1179]], "relaxed_in": "r²SCAN", "starting_structure": "a calculated one from the Materials Project"}, "ground_state": {"method": "r²SCAN", "program": "dft", "energy_above_hull_meV_per_atom": 7, "magnetic_order": "none"}, "run_times": {"this_property": ["r²SCAN single point with band energies, 2 runs (7 atoms, 75 k-points): 9 s (bands at 50 k-points) and 29 s (bands at 137 k-points) on 4 vCPUs (AMD EPYC).", "r²SCAN single point with band energies, 4 runs (7 atoms, 75 k-points): from 11 s (bands at 253 k-points) to 16 s (bands at 320 k-points) on 16 vCPUs (AMD EPYC), summing to 57 s.", "BoltzTraP2, band interpolation and Boltzmann transport (7 atoms, 4 bands, 683 irreducible k-points): 24 s on 4 vCPUs (Intel Xeon).", "Together these used 19 vCPU-minutes."]}}